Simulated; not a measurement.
{"material": "Pd(111) on AlPO₄(10−12) (berlinite structure)", "family": "metal films on oxides and halides", "design": {"metal": "Pd(111)", "substrate": "AlPO4(10-12)"}, "interface": "Pd(111) on AlPO₄(10−12) (berlinite structure)", "metal_structure": "fcc", "model": "A clean film on a clean face, at 0 K. It is strained to a common cell with at least six of its atoms to a layer, and never to a smaller one or a multiple of that, even where the two lattices match, so it usually meets the face at many different sites. The work of adhesion is the work to part them, or twice the metal's surface energy if that is less. The contact angle follows from it by the Young–Dupré equation.", "method": "r²SCAN+rVV10 with PAW, in the DFT code. The learned potential PET-MAD searched for the face's reconstruction and the film's placing, and DFT relaxed the lowest that it found, with the ceramic's lower half held and the film's outer layers rigid. There is no dipole correction. The search had left different reconstructions on the slab's top and its underside, and the film was laid on each. The first is the top's, and the second is the underside's, copied to the top. The work is counted from the more stable interface, which is the second, to the lower of the two bare slabs and of the two free films. The structures, the distances and the work before the sides relax are that interface's. The ceramic's surface energy is that of a slab with the lower of those two reconstructions on both sides, by r²SCAN+rVV10, with its own PAW datasets and a smooth cutoff centred on 540 eV. Each material's crystal, the ceramic's surface energy and the metal's were calculated once beforehand, and aren't among this design's timed runs. The crystals are from the DFT code, and a surface energy whose method isn't given above is from the DFT code.", "check_against_measurements": {"summary": "The work of adhesion was compared with published wetting, mostly read at second hand (Harding 1970, Ogino 1973, Li 1992, Gladkikh 2015, and others). Nearly all is of liquid drops, whose works were divided by 0.78, the median ratio of the liquids' measured tensions to the calculated surface energies. On 46 pairs, changes were 0.73 J/m² off, against 0.84 for predicting none, but changes of substrate alone were no better than predicting none, and Fe, Co and Ni on silica came out about 1 J/m² too low. So the least change is supported only for a change of metal. A single contact angle, fitted to all pairs, does better, at 0.60. Pairs that reacted in the laboratory were left out, though some are allowed here, such as Ti on MgO. The angle was not scored, and the height and the barrier are unchecked. Three pairs that were found later, on Y₂O₃ and BaTiO₃, were missed by 0.4 to 0.6 J/m², and leave those figures nearly as they are. Only 16 of the listed crystals were compared, so the rest are unchecked, as are films of Sb, Bi and compounds.", "properties": {"work of adhesion": {"bar": "missed, with an error in a change of 0.73 J/m² where at most 0.45 was allowed, and 73% of signs right where 80% were needed", "least_change_taken_as_resolved": "0.8 J/m²"}}, "failed": {"a work of adhesion's change between two substrates": "an error in a change of 0.68 J/m², against a bar of 0.45 and 0.60 for predicting no change"}}, "caution": "Some of these results are doubtful; see the notes after them.", "work_of_adhesion_J_per_m2": 0.75, "work_to_part_J_per_m2": 0.75, "work_to_part_before_sides_relax_J_per_m2": 1.51, "work_to_part_by_PET_MAD_J_per_m2": 0.53, "given_back_as_sides_relax_J_per_m2": {"film": 0.01, "ceramic": 0.75}, "contact_angle_degrees": 127, "metal_surface_energy_J_per_m2": 1.89, "ceramic_surface_energy_mean_of_both_faces_J_per_m2": 1.08, "first_layer_above_highest_ceramic_atom_angstrom": 2.03, "first_layer_to_nearest_ceramic_atom": {"Pd–O": {"least_angstrom": 2.04, "mean_angstrom": 2.85, "film_atoms": 10, "film_atoms_near_the_least": 2, "near_means_within_angstrom": 0.35}, "Pd–Al": {"least_angstrom": 2.56, "mean_angstrom": 3.54, "film_atoms": 10, "film_atoms_near_the_least": 2, "near_means_within_angstrom": 0.35}, "Pd–P": {"least_angstrom": 3.26, "mean_angstrom": 3.7, "film_atoms": 10, "film_atoms_near_the_least": 4, "near_means_within_angstrom": 0.35}}, "in_the_top_angstrom_of_a_cell_of_the_bare_face": "5 O, for the reconstruction under the film", "area_angstrom2": 67.5, "film_principal_strains": [0.0263, 0.0027], "angle_as_laid_between_film_shortest_in_plane_bond_and_face_shortest_repeat_degrees": 29.4, "k_mesh": [5, 2, 1], "electron_barrier_with_HSE06_edges_eV": 3.7, "ceramic_HSE06_gap_on_its_mesh_eV": 7.84, "barrier_range_over_the_middle_atoms_eV": 0.69, "barrier_definition": "The bulk's HSE06 conduction edge, lined up on the electrostatic potential at the slab's middle atoms, less the slab's r²SCAN+rVV10 Fermi level. The range is the span of those atoms' line-ups. That span is between single sites of a thin, relaxed slab, and isn't the mean's error. In 173 test designs the innermost atoms alone moved the mean by at most about 0.25 eV.", "crystals": ["AlPO₄ is indexed in P3221, with a = 4.892 Å, c = 10.889 Å, as DFT relaxed it. It started from the Crystallography Open Database's entry 9006404, which PET-MAD relaxed first."], "structure_relaxed_by_PET_MAD": {"cell_angstrom": [[-1.635, 4.611, 0.0], [-13.004, -4.611, 0.0], [0.0, 0.0, 28.515]], "elements": ["O", "O", "Al", "P", "O", "O", "O", "O", "Al", "P", "O", "O", "O", "O", "P", "Al", "O", "O", "O", "O", "Al", "P", "O", "O", "O", "O", "Al", "P", "O", "O", "O", "O", "P", "Al", "O", "O", "O", "O", "Al", "P", "O", "O", "O", "O", "Al", "P", "O", "O", "O", "O", "P", "Al", "O", "O", "Pd", "Pd", "Pd", "Pd", "Pd", "Pd", "Pd", "Pd", "Pd", "Pd", "Pd", "Pd", "Pd", "Pd", "Pd", "Pd", "Pd", "Pd", "Pd", "Pd", "Pd", "Pd", "Pd", "Pd", "Pd", "Pd", "Pd", "Pd", "Pd", "Pd", "Pd", "Pd", "Pd", "Pd", "Pd", "Pd", "Pd", "Pd", "Pd", "Pd"], "positions_angstrom": [[-1.717, 0.103, 5.5], [-8.666, -0.375, 5.698], [-10.153, 0.272, 6.578], [-2.865, 0.334, 6.524], [-6.642, 1.108, 6.206], [-12.234, -3.357, 6.301], [-3.799, -0.872, 6.6], [-11.198, -1.119, 6.672], [-0.454, 0.154, 6.848], [-7.737, 0.216, 6.794], [-3.781, 1.554, 6.367], [-9.745, -3.112, 6.532], [-1.946, 0.547, 7.758], [-8.841, 1.001, 7.563], [-11.101, -2.605, 7.008], [-5.375, 2.04, 6.966], [-7.082, -0.817, 7.722], [-1.296, 3.596, 7.93], [-11.295, -2.778, 8.524], [-5.792, 1.951, 8.684], [-7.218, -1.161, 9.461], [-1.533, 3.453, 9.464], [-3.398, -0.469, 9.555], [-10.554, -0.31, 9.564], [-2.412, 2.233, 9.752], [-8.168, -2.576, 9.836], [-11.553, -1.703, 9.888], [-5.867, 2.903, 9.888], [-0.629, 0.097, 9.94], [-8.134, 0.194, 10.113], [-13.193, -1.26, 10.166], [-5.646, -1.233, 10.128], [-9.577, 0.612, 10.319], [-2.255, 0.603, 10.259], [-5.375, 2.144, 11.136], [-11.084, -2.524, 11.383], [-9.891, 0.551, 11.85], [-2.662, 0.693, 11.962], [-5.636, 1.926, 12.846], [-11.356, -2.609, 12.891], [-1.815, 2.653, 13.305], [-7.326, -1.492, 12.028], [-12.128, -3.875, 13.255], [-6.652, 0.536, 13.383], [-8.364, -2.67, 12.91], [-2.651, 1.36, 13.336], [-12.098, -1.375, 13.386], [-5.053, -1.344, 13.315], [-9.958, -2.606, 13.585], [-4.123, 1.778, 13.691], [-6.534, -0.981, 13.25], [-13.664, -0.85, 14.048], [-2.144, 0.318, 14.309], [-7.362, -1.858, 14.271], [-16.328, 2.998, 16.295], [-14.229, 1.116, 16.272], [-18.956, 2.058, 16.297], [-16.825, 0.233, 16.349], [-21.554, 1.124, 16.351], [-19.433, -0.725, 16.342], [-24.193, 0.201, 16.363], [-22.058, -1.633, 16.414], [-26.769, -0.722, 16.262], [-24.675, -2.565, 16.294], [-15.248, -0.134, 18.548], [-14.768, 2.621, 18.541], [-17.832, -1.055, 18.544], [-17.364, 1.713, 18.561], [-20.442, -1.984, 18.582], [-19.957, 0.791, 18.559], [-23.072, -2.914, 18.581], [-22.573, -0.144, 18.579], [-25.66, -3.844, 18.536], [-25.184, -1.08, 18.559], [-15.782, 1.363, 20.768], [-13.664, -0.481, 20.768], [-18.383, 0.441, 20.768], [-16.265, -1.403, 20.768], [-20.983, -0.481, 20.768], [-18.866, -2.325, 20.768], [-23.584, -1.403, 20.768], [-21.466, -3.247, 20.768], [-26.185, -2.325, 20.768], [-24.067, -4.169, 20.768], [-16.327, 2.9, 23.015], [-14.209, 1.056, 23.015], [-18.928, 1.978, 23.015], [-16.81, 0.134, 23.015], [-21.528, 1.056, 23.015], [-19.41, -0.788, 23.015], [-24.129, 0.134, 23.015], [-22.011, -1.71, 23.015], [-26.73, -0.788, 23.015], [-24.612, -2.632, 23.015]]}, "structure_relaxed_by_DFT": {"cell_angstrom": [[-1.635, 4.611, 0.0], [-13.004, -4.611, 0.0], [0.0, 0.0, 28.515]], "elements": ["O", "O", "Al", "P", "O", "O", "O", "O", "Al", "P", "O", "O", "O", "O", "P", "Al", "O", "O", "O", "O", "Al", "P", "O", "O", "O", "O", "Al", "P", "O", "O", "O", "O", "P", "Al", "O", "O", "O", "O", "Al", "P", "O", "O", "O", "O", "Al", "P", "O", "O", "O", "O", "P", "Al", "O", "O", "Pd", "Pd", "Pd", "Pd", "Pd", "Pd", "Pd", "Pd", "Pd", "Pd", "Pd", "Pd", "Pd", "Pd", "Pd", "Pd", "Pd", "Pd", "Pd", "Pd", "Pd", "Pd", "Pd", "Pd", "Pd", "Pd", "Pd", "Pd", "Pd", "Pd", "Pd", "Pd", "Pd", "Pd", "Pd", "Pd", "Pd", "Pd", "Pd", "Pd"], "positions_angstrom": [[-1.717, 0.103, 5.5], [-8.666, -0.375, 5.698], [-10.153, 0.272, 6.578], [-2.865, 0.334, 6.524], [-6.642, 1.108, 6.206], [-12.234, -3.357, 6.301], [-3.799, -0.872, 6.6], [-11.198, -1.119, 6.672], [-0.454, 0.154, 6.848], [-7.737, 0.216, 6.794], [-3.781, 1.554, 6.367], [-9.745, -3.112, 6.532], [-1.946, 0.547, 7.758], [-8.841, 1.001, 7.563], [-11.101, -2.605, 7.008], [-5.375, 2.04, 6.966], [-7.082, -0.817, 7.722], [-1.296, 3.596, 7.93], [-11.295, -2.778, 8.524], [-5.792, 1.951, 8.684], [-7.218, -1.161, 9.461], [-1.533, 3.453, 9.464], [-3.398, -0.469, 9.555], [-10.554, -0.31, 9.564], [-2.412, 2.233, 9.752], [-8.168, -2.576, 9.836], [-11.553, -1.703, 9.888], [-5.867, 2.903, 9.888], [-0.629, 0.097, 9.94], [-8.134, 0.199, 10.093], [-13.192, -1.258, 10.157], [-5.646, -1.23, 10.118], [-9.576, 0.612, 10.324], [-2.256, 0.603, 10.265], [-5.372, 2.137, 11.122], [-11.086, -2.554, 11.35], [-9.875, 0.554, 11.852], [-2.677, 0.673, 11.949], [-5.642, 1.947, 12.839], [-11.365, -2.616, 12.863], [-1.817, 2.675, 13.209], [-7.35, -1.476, 11.997], [-12.124, -3.882, 13.24], [-6.665, 0.558, 13.326], [-8.358, -2.664, 12.915], [-2.649, 1.386, 13.304], [-12.119, -1.379, 13.32], [-5.06, -1.312, 13.239], [-9.964, -2.586, 13.546], [-4.119, 1.808, 13.652], [-6.542, -0.959, 13.206], [-13.672, -0.866, 14.047], [-2.129, 0.37, 14.293], [-7.346, -1.834, 14.24], [-16.322, 3.017, 16.287], [-14.221, 1.136, 16.263], [-18.962, 2.074, 16.306], [-16.828, 0.246, 16.329], [-21.557, 1.142, 16.369], [-19.432, -0.706, 16.365], [-24.18, 0.215, 16.367], [-22.05, -1.617, 16.39], [-26.758, -0.701, 16.248], [-24.658, -2.548, 16.295], [-15.236, -0.127, 18.539], [-14.753, 2.619, 18.526], [-17.822, -1.044, 18.544], [-17.352, 1.721, 18.542], [-20.447, -1.975, 18.58], [-19.952, 0.803, 18.562], [-23.068, -2.904, 18.568], [-22.57, -0.146, 18.572], [-25.649, -3.843, 18.529], [-25.183, -1.08, 18.545], [-15.773, 1.353, 20.747], [-13.655, -0.491, 20.747], [-18.374, 0.431, 20.747], [-16.256, -1.413, 20.747], [-20.974, -0.491, 20.747], [-18.856, -2.335, 20.747], [-23.575, -1.413, 20.747], [-21.457, -3.257, 20.747], [-26.176, -2.335, 20.747], [-24.058, -4.179, 20.747], [-16.318, 2.89, 22.994], [-14.2, 1.046, 22.994], [-18.918, 1.968, 22.994], [-16.801, 0.124, 22.994], [-21.519, 1.046, 22.994], [-19.401, -0.798, 22.994], [-24.12, 0.124, 22.994], [-22.002, -1.72, 22.994], [-26.72, -0.798, 22.994], [-24.603, -2.643, 22.994]]}, "notes_on_the_results": {"warnings": ["The face's reconstructions come from short searches, so the film or the bare face may prefer yet another."]}, "run_times": ["search of a film's placings with PET-MAD (94 atoms): 92 s on 16 vCPUs (AMD EPYC).", "r²SCAN+rVV10 relaxation of a slab, 6 runs (40 to 94 atoms): 47 to 463 s each on 16 vCPUs (AMD EPYC).", "r²SCAN+rVV10 single point of a bare slab, 2 runs (54 atoms): 20 to 63 s each on 16 vCPUs (Intel Xeon).", "r²SCAN+rVV10 single point of a bare film in the DFT code, 2 runs (40 atoms): 27 to 89 s each on 16 vCPUs (AMD EPYC, Intel Xeon).", "r²SCAN+rVV10 single point of a joined cell, 2 runs (94 atoms): 54 to 60 s each on 16 vCPUs (AMD EPYC).", "r²SCAN+rVV10 single point of a crystal (18 atoms): 4 s on 16 vCPUs (AMD EPYC).", "HSE06 single point of a crystal (18 atoms): 16 s on 16 vCPUs (Intel Xeon).", "search of a film's placings with PET-MAD (94 atoms): 106 s on 16 vCPUs (Intel Xeon).", "r²SCAN+rVV10 relaxation of a joined cell (94 atoms): 211 s on 16 vCPUs (Intel Xeon).", "r²SCAN+rVV10 relaxation of a bare slab, 3 runs (54 atoms): 54 to 335 s each on 16 vCPUs (AMD EPYC, Intel Xeon).", "r²SCAN+rVV10 relaxation of a bare film in the DFT code, 2 runs (40 atoms): 123 to 164 s each on 16 vCPUs (Intel Xeon)."]}